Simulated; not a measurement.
{"formula": "La2TiRh3P4", "space_group": "P-4m2", "property": "orbital make-up of the electronic states", "method": {"name": "r²SCAN, with Löwdin's projections of the states", "program": "our DFT code", "known_error": "In our tests on 61 crystals, our DFT code and VASP agreed within 0.05 eV on a centre and 1 point on a share nine times in ten, but another choice of orbitals often changes a share by 10 to 60% of itself, and typically moves a centre by 0.1 eV, or by 0.3 for an early metal's d and 0.7 for a metal's p."}, "notes": ["Our DFT code projects the states on free atoms' orbitals, made orthogonal by Löwdin's method, and our own script averages over energy, so counts and shares are approximate.", "A shell's centre is the mean energy of the middle 80% of its filled states, over all its element's atoms, and its marks are the means around their 10% and 90% points. Its count includes its share of the bonds, so a formally empty shell has one too.", "Energies are from the Fermi level, and states are counted down to −12 eV, or −17 for La 5d, Ti 3d and P 3p. A shell may have gaps between its marks, so its centre is a mean and needn't be a level. Weight in a distant band can pull a mark far out, and the centre too.", "Densities of states are of both spins, and are converged to about 5%, except beside narrow peaks and in dips. Those at the Fermi level are averaged over about 0.1 eV, so beside a steep edge they take in its tail.", "The rest of the states lies in shells that aren't named, such as most elements' outer s, or in no orbital, as between the atoms. Most metals' empty p shells aren't projected on, so their neighbours' counts and shares take in part of that weight.", "The d shell of La is wide enough to take in part of the neighbours' states, so its weight in the filled states and at the Fermi level can be too high.", "The f shell of La is empty in the free atom, so its count is mixed in from other states, and its weight in the filled states and at the Fermi level depends much on the projection."], "values": {"filled_shells": {"La 5d": {"electrons_per_atom": 2.2, "centre_eV": -3.1, "lower_mark_eV": null, "upper_mark_eV": -0.6}, "La 4f": {"electrons_per_atom": 0.2, "centre_eV": -2.02, "lower_mark_eV": -5.8, "upper_mark_eV": -0.4}, "Ti 3d": {"electrons_per_atom": 2.9, "centre_eV": -2.04, "lower_mark_eV": -5.7, "upper_mark_eV": -0.3}, "Rh 4d": {"electrons_per_atom": 8.3, "centre_eV": -3.12, "lower_mark_eV": -5.7, "upper_mark_eV": -1.2}, "P 3p": {"electrons_per_atom": 3.6, "centre_eV": -4.18, "lower_mark_eV": -6.4, "upper_mark_eV": -1.2}}, "states_at_the_fermi_level_per_eV_per_atom": 0.2, "mean_states_per_eV_per_atom_in_ranges_from_the_fermi_level": {"−1.5 to 0 eV": 0.6, "−0.3 to 0 eV": 0.33, "0 to 0.3 eV": 0.43, "0 to 1.5 eV": 0.49}, "shares_at_the_fermi_level_percent": {"Rh 4d": 30, "Ti 3d": 22, "P 3p": 21, "La 5d": 17, "La 4f": 4, "the rest": 7}, "states_at_the_fermi_level_per_eV_per_atom_of_its_element": {"La 5d": 0.17, "La 4f": 0.035, "Ti 3d": 0.43, "Rh 4d": 0.2, "P 3p": 0.1}}, "structure": {"cell": {"a": 4.219, "c": 9.839}, "sites": [["La", "2g", 0, 0.5, 0.2672], ["Ti", "1a", 0, 0, 0], ["Rh", "1b", 0.5, 0.5, 0], ["Rh", "2g", 0, 0.5, 0.6052], ["P", "1c", 0.5, 0.5, 0.5], ["P", "1d", 0, 0, 0.5], ["P", "2g", 0, 0.5, 0.8617]], "relaxed_in": "r²SCAN", "starting_structure": "a calculated one from the Alexandria database"}, "ground_state": {"method": "r²SCAN", "program": "our DFT code", "energy_above_hull_meV_per_atom": 88, "magnetic_order": "none"}, "notes_on_the_results": {"notes": ["Part of La 5d lies far down, among the s bands, which pull its lower mark down to −9.3 eV, so that isn't given as a value.", "Within 1.5 eV of the Fermi level the density of states, per eV and atom and averaged over about 0.1 eV, is highest (1.07) at +0.80 eV. It stays above half of that from +0.63 to +1.03 eV. Within 1.5 eV of the Fermi level it is lowest (0.15) at +1.35 eV."]}, "run_times": {"this_property": ["Our DFT code, r²SCAN single point with density of states (10 atoms, 324 k-points, 1,792-point k-mesh for the density of states): 28 s on 16 vCPUs (AMD EPYC)."]}}